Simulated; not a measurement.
{"formula": "BaGaSn2", "space_group": "P2_1/m", "property": "Mössbauer parameters", "of": {"nucleus": "119Sn"}, "method": {"name": "r²SCAN", "program": "dft", "known_error": "In our tests its isomer shifts missed 27 measured ones by 0.12 mm/s on average, and its splittings were typically a quarter off, and too large for tin(II)."}, "notes": ["The parameters are for atoms at rest. Velocities are for the γ ray of 23.87 keV. The splitting has the sign of eQVzz, for the excited level's tabulated quadrupole moment Q of −132 mb (Stone, IAEA, INDC(NDS)-0833, 2021). A site's number counts its element's sites in the structure's order.", "The isomer shift is against CaSnO₃ or SnO₂, from the density at the nucleus by a straight line that is fitted to the measured shifts of 27 sites. How well it ranks similar crystals hasn't been tested.", "Spin–orbit coupling is left out, which can move the gradients at and beside Sn. In our tests it moved some heavy elements' by next to nothing, and Bi's in Bi₂Se₃ by over half.", "Where the asymmetry is near 1, the signs and Vzz's axis say little.", "The remaining notes are on the crystal's structure and ground state.", "r²SCAN puts grey tin, the reference for Sn, about 0.1 eV per atom too far below white tin, the metal (against the real difference in Mehl et al., arXiv:2010.07168). So a metal's formation energy can be about 0.1 eV too high for each Sn atom, as our fit to measured intermetallics also finds, with a wide scatter. That changes its energy above the hull only where elemental Sn is a competing phase."], "structure": {"cell": {"a": 5.441, "b": 4.719, "c": 9.841, "beta": 105.42}, "sites": [["Ba", "2e", 0.0797, 0.25, 0.2131], ["Ga", "2e", 0.2979, 0.25, 0.6429], ["Sn", "2e", 0.5528, 0.25, 0.9224], ["Sn", "2e", 0.7404, 0.25, 0.5075]], "relaxed_in": "r²SCAN", "starting_structure": "a calculated one from the Alexandria database"}, "values": {"sites": {"Sn1": {"isomer_shift_mm_per_s": 2.1, "quadrupole_splitting_mm_per_s": 1.06, "Vzz_1e21_V_per_m2": -12.5, "asymmetry": 0.38, "Vzz_axis": "at 65° to its shortest bond (to Ga)"}, "Sn2": {"isomer_shift_mm_per_s": 2.41, "quadrupole_splitting_mm_per_s": 1.37, "Vzz_1e21_V_per_m2": -14.6, "asymmetry": 0.92, "Vzz_axis": "at 59° to its shortest bond (to Ga)"}}, "mean_isomer_shift_mm_per_s": 2.26}, "ground_state": {"method": "r²SCAN", "program": "dft", "energy_above_hull_meV_per_atom": 37, "magnetic_order": "none"}, "notes_on_the_results": {"notes": ["By Löwdin's projections, Sn1's valence shell holds 1.36 s and 2.76 p electrons, of which the p orbital along the axis of Vzz holds 1.06 electrons, and the two across it 0.85 each on average; Sn2's valence shell holds 1.40 s and 2.50 p electrons, of which the p orbital along the axis of Vzz holds 0.96 electrons, and the two across it 0.77 each on average. These counts move charge from anions to cations, so they compare only between sites with like neighbours, and to about 0.03 electron. In our tests such counts followed large changes of a gradient, but not always those of about 10%. In a few test crystals an s electron was worth about +3.6 mm/s of shift, and a p electron −0.4."]}, "run_times": {"this_property": ["r²SCAN single point with electric field gradients, 2 runs (8 atoms): 15 s (768 k-points) and 32 s (1,650 k-points) on 16 vCPUs (AMD EPYC).", "r²SCAN single point (8 atoms, 378 k-points): 14 s on 16 vCPUs (AMD EPYC).", "Together these used 16 vCPU-minutes."]}}